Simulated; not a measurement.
{"formula": "C5H5Ag2Cl2NS", "space_group": "P2_1/c", "property": "orbital make-up of the electronic states", "method": {"name": "r²SCAN+rVV10, with Löwdin's projections of the states", "program": "our DFT code", "known_error": "In our tests on 61 crystals, our DFT code and VASP agreed within 0.05 eV on a centre and 1 point on a share nine times in ten, but another choice of orbitals often changes a share by 10 to 60% of itself, and typically moves a centre by 0.1 eV, or by 0.3 for an early metal's d and 0.7 for a metal's p."}, "notes": ["Our DFT code projects the states on free atoms' orbitals, made orthogonal by Löwdin's method, and our own script averages over energy, so counts and shares are approximate.", "A shell's centre is the mean energy of the middle 80% of its filled states, over all its element's atoms, and its marks are the means around their 10% and 90% points. Its count includes its share of the bonds, so a formally empty shell has one too.", "Energies are from the valence-band top, and states are counted down to −12 eV. A shell may have gaps between its marks, so its centre is a mean and needn't be a level. Weight in a distant band can pull a mark far out, and the centre too.", "The shares of the highest filled and the lowest empty state are means over any states that are degenerate with them. Those within 0.3 eV can differ, since a flatter band nearby can outweigh that state.", "The rest of the states lies in shells that aren't named, such as most elements' outer s, or in no orbital, as between the atoms. Most metals' empty p shells aren't projected on, so their neighbours' counts and shares take in part of that weight.", "The remaining notes are on the crystal's structure and ground state.", "r²SCAN+rVV10 puts Cu's and Ag's filled d levels too high, so such a compound's gap is typically 0.6 to 1.1 eV too narrow, and can close."], "caution": "Some of these results are doubtful; see the notes after them.", "values": {"filled_shells": {"Ag 4d": {"electrons_per_atom": 9.9, "centre_eV": -2.54, "lower_mark_eV": -3.9, "upper_mark_eV": -0.9}, "C 2p": {"electrons_per_atom": 2.6, "centre_eV": -5.78, "lower_mark_eV": -9.5, "upper_mark_eV": -2.4}, "N 2p": {"electrons_per_atom": 3.0, "centre_eV": -7.17, "lower_mark_eV": -10.4, "upper_mark_eV": -3.1}, "H 1s": {"electrons_per_atom": 0.6, "centre_eV": -7.1, "lower_mark_eV": -10.5, "upper_mark_eV": -4.8}, "S 3p": {"electrons_per_atom": 4.4, "centre_eV": -2.98, "lower_mark_eV": -6.3, "upper_mark_eV": -0.2}, "Cl 3p": {"electrons_per_atom": 5.6, "centre_eV": -2.53, "lower_mark_eV": -4.0, "upper_mark_eV": -0.8}}, "shares_within_0.3_eV_of_the_valence_band_top_percent": {"S 3p": 34, "Ag 4d": 33, "Cl 3p": 17, "C 2p": 8, "N 2p": 3, "the rest": 5}, "shares_within_0.3_eV_of_the_conduction_band_bottom_percent": {"C 2p": 62, "N 2p": 18, "S 3p": 7, "Ag 4d": 2, "Cl 3p": 1, "the rest": 9}, "shares_of_the_highest_filled_state_percent": {"S 3p": 35, "Ag 4d": 32, "Cl 3p": 15, "C 2p": 10, "N 2p": 4, "the rest": 4}, "shares_of_the_lowest_empty_state_percent": {"C 2p": 63, "N 2p": 19, "S 3p": 7, "Ag 4d": 1, "the rest": 9}}, "structure": {"cell": {"a": 4.169, "b": 10.313, "c": 19.041, "beta": 91.55}, "sites": [["Ag", "4e", 0.212, 0.1479, 0.4797], ["Ag", "4e", 0.2488, 0.6334, 0.5402], ["C", "4e", 0.0069, 0.6271, 0.2454], ["C", "4e", 0.027, 0.1782, 0.1317], ["C", "4e", 0.1184, 0.102, 0.1903], ["C", "4e", 0.1878, 0.7188, 0.8578], ["C", "4e", 0.3083, 0.699, 0.7924], ["N", "4e", 0.2193, 0.7241, 0.2382], ["H", "4e", 0.0516, 0.073, 0.302], ["H", "4e", 0.2632, 0.6558, 0.9006], ["H", "4e", 0.2881, 0.0235, 0.1841], ["H", "4e", 0.319, 0.7419, 0.1904], ["H", "4e", 0.4818, 0.6241, 0.7813], ["S", "4e", 0.1828, 0.1433, 0.0506], ["Cl", "4e", 0.2969, 0.5387, 0.0832], ["Cl", "4e", 0.3195, 0.1459, 0.8679]], "relaxed_in": "r²SCAN+rVV10", "starting_structure": "a measured one from the Crystallography Open Database"}, "ground_state": {"method": "r²SCAN+rVV10", "program": "our DFT code", "energy_above_hull_meV_per_atom": 170, "magnetic_order": "none"}, "notes_on_the_results": {"notes": ["What a shell has below the lowest energy that is counted, as in the 2s bands of N, O and F, is left out, so its count can be short. That limit may run through a band here, so the marks and centres of N 2p and H 1s may depend on it."]}, "run_times": {"this_property": ["Our DFT code, r²SCAN+rVV10 single point with density of states (64 atoms, 54 k-points, 234-point k-mesh for the density of states): 2.4 min on 16 vCPUs (AMD EPYC)."]}}